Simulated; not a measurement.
{"formula": "CuHg2BS4", "space_group": "I-4", "property": "point defect", "of": {"defect": "S vacancy"}, "method": {"name": "DD-RSH-CAM supercell at one k-point, with the atoms held where r²SCAN left them after a search in PBEsol, and corrected for its size", "program": "VASP 6.6.1, with our DFT code for the band gap and the permittivities, and pydefect 0.10.1 for the correction", "known_error": "Seven anion vacancies' levels were 0.2 eV from measured ones on average."}, "notes": ["Those differ slightly, which adds to the error of any difference between the runs, and can by itself fail a check.", "Charges from +2 to 0 were calculated, in a supercell of 48 atoms whose images lie 10.1 Å apart. There, at one mean-value k-point, away from Γ, VASP relaxed eight defect structures with PBEsol, and then, with r²SCAN, the best at each charge that the defect held. A relaxation stops, often at its first step in the second functional, once it is predicted to gain under 4 meV more in the first or 8 meV in the second, and that gain is counted. One that runs out of steps may have up to 50 meV left. The size correction (after Kumagai and Oba) uses a static permittivity of 17.2 to 19.8 by axis, from our DFT code's perturbation theory with r²SCAN. That functional gives this crystal a direct gap of only 0.44 eV, so the permittivity is a rough one, from a coarse k-mesh that avoids the points of high symmetry.", "VASP then ran DD-RSH-CAM on two of the defect's structures and on the perfect cell, with the atoms held. Those are the states that were stable in r²SCAN or might become so, and the hybrid hasn't tested any other charge. The valence-band top is the perfect cell's highest level, moved by r²SCAN's step from its k-point to the true top, and the gap of 1.5 eV is DD-RSH-CAM's by our DFT code. These values leave out spin–orbit coupling, which hardly changes the ground state's gap. DD-RSH-CAM's share of exact exchange falls from 100% at short range to 10% at long range, which is the inverse of the crystal's electronic permittivity, and is half way between at 0.4 Å. In our tests DD-RSH-CAM gives Cu₂O its measured gap, but makes those of CuCl, CuBr and CuI 0.5 to 0.8 eV too wide.", "Only the nearest neighbours are listed, so longer bonds may be left out.", "The remaining notes are on the crystal's structure and ground state.", "r²SCAN puts Cu's and Ag's filled d levels too high, so such a compound's gap is typically 0.6 to 1.1 eV too narrow, and can close."], "caution": "Some of these results are doubtful; see the notes after them.", "values": {"host_band_gap_eV": 1.5, "stable_charges": [2, 0], "further_charges_may_be_stable": true, "transition_levels": [{"charges": "+2/0", "above_valence_band_eV": 0.63, "below_conduction_band_eV": 0.87}]}, "structure": {"cell": {"a": 5.493, "c": 10.195}, "sites": [["Cu", "2a", 0, 0, 0], ["Hg", "2b", 0, 0, 0.5], ["Hg", "2c", 0, 0.5, 0.25], ["B", "2d", 0, 0.5, 0.75], ["S", "8g", 0.1786, 0.2794, 0.8638]], "relaxed_in": "r²SCAN", "starting_structure": "a calculated one from the Alexandria database"}, "ground_state": {"method": "r²SCAN", "program": "our DFT code", "energy_above_hull_meV_per_atom": 34, "magnetic_order": "none"}, "notes_on_the_results": {"notes": ["As the Fermi level rises through the gap, the defect's charge goes from +2 to 0. (+2/0) lies 0.63 eV above the valence-band top and 0.87 eV below the conduction-band bottom. It takes more than one electron at once, and there the charge +1 lies at most 0.63 eV higher (which is what a free hole adds to the charge of 0), so the size of any negative U isn't known. No negative state was found to be stable in the gap.", "Counting from the valence-band top, the study from r²SCAN's energies, in HSE06's gap of 1.3 eV, has (+2/0) at 0.30 eV. That puts (+2/0) 0.96 eV below HSE06's conduction-band bottom.", "At a charge of +2, its nearest B (at first 1.94 Å away) moves about 0.55 Å outwards, and its nearest Cu (at first 2.29 Å away) moves about 0.55 Å outwards. At a charge of 0, one Hg atom nearby moves 1.2 Å towards the site, and then has 1 Hg at 2.67 Å, 3 S at 2.72 to 3.26 Å and 1 Cu at 2.88 Å.", "No run was made at a negative charge, since the search stops where PBEsol shows no level of the defect's own for more electrons, so such a state isn't ruled out."]}, "run_times": {"this_property": ["Our DFT code, r²SCAN DFPT permittivity and Born charges with their ground state (8 atoms, 245 k-points, further k-points of its own for the field's response): 92 s on 16 vCPUs (AMD EPYC).", "Our DFT code, RPA@r²SCAN dielectric matrix at one q-point with its ground state (8 atoms, 4 k-points, 642 empty bands, 150 eV screening cutoff): 8 s on 16 vCPUs (AMD EPYC).", "Our DFT code, DD-RSH-CAM single point (8 atoms, 5×5×5 k-mesh): 49 s on 16 vCPUs (AMD EPYC).", "Our DFT code, DD-RSH-CAM's screened stand-in single point with band energies (8 atoms, 5×5×5 k-mesh, bands at 2 k-points): 72 s on 16 vCPUs (AMD EPYC).", "Our DFT code, HSE06 single point with band energies (8 atoms, 5×5×5 k-mesh, bands at 2 k-points): 1.9 min on 16 vCPUs (Intel Xeon).", "Our DFT code, r²SCAN single point with band energies (8 atoms, 128 k-points, bands at 4 k-points): 4 s on 4 vCPUs (AMD EPYC 9R45).", "Our DFT code, r²SCAN DFPT permittivity and Born charges with their ground state (8 atoms, 4×4×4 k-mesh): 3.5 min on 4 vCPUs (AMD EPYC 9R14).", "Our DFT code, r²SCAN DFPT Γ-point phonons with their ground state (8 atoms, 4×4×4 k-mesh): 15 min on 4 vCPUs (AMD EPYC 9R45).", "pydefect, finite-size charge corrections, 7 runs: 2 to 3 s each on 4 vCPUs, summing to 18 s.", "Its runs, timed or not, include those on the perfect crystal, and the semilocal search for the defect's structures."]}}